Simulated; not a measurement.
{"formula": "BaPtZnSn2", "space_group": "P4/nmm", "property": "surface energy and work function", "of": {"face": "(1 1 2)", "termination": "Pt, with Sn at 0.10 Å beneath it as cut"}, "method": {"name": "r²SCAN on a slab", "program": "dft", "known_error": "In our r²SCAN tests, work functions were 0.2 eV too low on average and up to 0.7 (37 faces of 16 crystals), and five elements' mean surface energies within 21% of measurement; compounds' are untested."}, "notes": ["The surface stress is rough: in our test on one face of a metal, it went from 0.8 to 1.9 N/m with the mesh and the thickness.", "The cut breaks 9.2 Ba–Sn (3.56 to 3.67 Å), 4.6 Ba–Pt (3.65 Å), 4.6 Ba–Zn (3.63 Å), 4.6 Pt–Sn (2.71 Å), 4.6 Zn–Sn (2.81 Å) and 2.3 Sn–Sn (3.34 Å) bonds per nm², for the two new faces together.", "The slab is bare and stoichiometric. A learned potential (PET-OMat) chose its cut and starting positions, from which r²SCAN relaxed it. A reconstruction may have been missed, and no other thickness was tried.", "The values leave out spin–orbit coupling."], "structure": {"origin_choice": 2, "cell": {"a": 4.729, "c": 11.114}, "sites": [["Ba", "2c", 0.25, 0.25, 0.2479], ["Pt", "2c", 0.25, 0.25, 0.6196], ["Zn", "2a", 0.75, 0.25, 0], ["Sn", "2b", 0.75, 0.25, 0.5], ["Sn", "2c", 0.25, 0.25, 0.8629]], "relaxed_in": "r²SCAN", "starting_structure": "a guess, made by putting other elements into another crystal's structure, and relaxing or resizing it with learned potentials", "slab": {"atoms": 40, "thickness_A": 11.5, "surface_cell": {"a": 6.69, "b": 12.97, "gamma": 90.0}}}, "values": {"surface_energy_J_per_m2": 0.75, "work_function_eV": 3.74, "tensile_surface_stress_averaged_over_directions_N_per_m": 0.4, "outer_atoms_move_out_from_slab_middle_A": {"Pt": -0.45}}, "ground_state": {"method": "r²SCAN", "program": "dft", "energy_above_hull_meV_per_atom": 0, "magnetic_order": "none"}, "run_times": {"this_property": ["The learned potential PET-OMat, first guess at the structure, which DFT may not use (10 atoms): 9 s on 4 vCPUs (AMD EPYC).", "The learned potential PET-OMat, screening and relaxations of candidate slabs, 3 runs (at most 112 atoms): from 29 s (1 face) to 4.9 min (13 faces) on 16 vCPUs, summing to 5.9 min.", "r²SCAN relaxation in a fixed cell, 4 runs (cell with vacuum): from 19 s (10 atoms, 64 k-points, 4 steps) to 2.6 min (40 atoms, 18 k-points, 8 steps) on 16 vCPUs, summing to 5.3 min.", "r²SCAN single point, 7 runs: from 10 s (10 atoms, 864 k-points) to 89 s (40 atoms, 45 k-points, cell with vacuum) on 16 vCPUs, summing to 5.2 min.", "r²SCAN single point (10 atoms, 144 k-points, cell with vacuum): 20 s on 4 vCPUs (AMD EPYC).", "Together these used 4.4 vCPU-hours.", "These runs were for 4 cuts of its faces together."]}}